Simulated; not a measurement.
{"formula": "C23H27BrO4", "space_group": "P1", "property": "orbital make-up of the electronic states", "method": {"name": "r²SCAN+rVV10, with Löwdin's projections of the states", "program": "our DFT code", "known_error": "In our tests on 61 crystals, our DFT code and VASP agreed within 0.05 eV on a centre and 1 point on a share nine times in ten, but another choice of orbitals often changes a share by 10 to 60% of itself, and typically moves a centre by 0.1 eV, or by 0.3 for an early metal's d and 0.7 for a metal's p."}, "notes": ["Our DFT code projects the states on free atoms' orbitals, made orthogonal by Löwdin's method, and our own script averages over energy, so counts and shares are approximate.", "A shell's centre is the mean energy of the middle 80% of its filled states, over all its element's atoms, and its marks are the means around their 10% and 90% points. Its count includes its share of the bonds, so a formally empty shell has one too.", "What a shell has below the lowest energy that is counted, as in the 2s bands of N, O and F, is left out, so its count can be short.", "Energies are from the valence-band top, and states are counted down to −12 eV. A shell may have gaps between its marks, so its centre is a mean and needn't be a level. Weight in a distant band can pull a mark far out, and the centre too.", "The shares of the highest filled and the lowest empty state are means over any states that are degenerate with them. Those within 0.3 eV can differ, since a flatter band nearby can outweigh that state.", "The rest of the states lies in shells that aren't named, such as most elements' outer s, or in no orbital, as between the atoms.", "These states are calculated without spin–orbit coupling, which would split Br 4p.", "The remaining notes are on the crystal's structure and ground state.", "In a crystal of molecules, the gap in r²SCAN+rVV10 was typically 35 to 45% narrower than by G₀W₀ in our tests."], "values": {"filled_shells": {"C 2p": {"electrons_per_atom": 2.8, "centre_eV": -4.82, "lower_mark_eV": -9.1, "upper_mark_eV": -1.5}, "H 1s": {"electrons_per_atom": 0.7, "centre_eV": -5.18, "lower_mark_eV": -9.7, "upper_mark_eV": -2.1}, "O 2p": {"electrons_per_atom": 4.4, "centre_eV": -4.23, "lower_mark_eV": -7.9, "upper_mark_eV": -1.4}, "Br 4p": {"electrons_per_atom": 5.0, "centre_eV": -2.82, "lower_mark_eV": -6.0, "upper_mark_eV": -1.2}}, "shares_within_0.3_eV_of_the_valence_band_top_percent": {"C 2p": 85, "H 1s": 12, "O 2p": 1, "the rest": 1}, "shares_within_0.3_eV_of_the_conduction_band_bottom_percent": {"C 2p": 77, "O 2p": 16, "Br 4p": 2, "H 1s": 1, "the rest": 4}, "shares_of_the_highest_filled_state_percent": {"C 2p": 86, "H 1s": 12, "O 2p": 1, "the rest": 1}, "shares_of_the_lowest_empty_state_percent": {"C 2p": 77, "O 2p": 15, "Br 4p": 2, "H 1s": 1, "the rest": 5}}, "structure": {"cell": {"a": 6.481, "b": 9.087, "c": 10.257, "alpha": 65.06, "beta": 73.6, "gamma": 69.78}, "sites": [["C", "1a", 0, 0, 0], ["C", "1a", -0.0103, 0.184, 0.9535], ["C", "1a", 0.0156, 0.8072, 0.8102], ["C", "1a", 0.0717, 0.6194, 0.136], ["C", "1a", 0.1068, 0.7141, 0.2164], ["C", "1a", 0.088, 0.9686, 0.2494], ["C", "1a", 0.129, 0.8947, 0.1333], ["C", "1a", 0.1806, 0.2192, 0.9397], ["C", "1a", 0.21, 0.9294, 0.9019], ["C", "1a", 0.2225, 0.7736, 0.8725], ["C", "1a", 0.2482, 0.61, 1.0042], ["C", "1a", 0.2629, 0.348, 0.528], ["C", "1a", 0.299, 0.4525, 0.5817], ["C", "1a", 0.3433, 0.9092, 0.0155], ["C", "1a", 0.3892, 0.0795, 0.9728], ["C", "1a", 0.419, 0.7562, 0.7505], ["C", "1a", 0.4204, 0.3028, 0.4182], ["C", "1a", 0.4935, 0.5072, 0.528], ["C", "1a", 0.5454, 0.6134, 0.5852], ["C", "1a", 0.6106, 0.3618, 0.3585], ["C", "1a", 0.6467, 0.4629, 0.4156], ["C", "1a", 0.7748, 0.3138, 0.9249], ["C", "1a", 0.8218, -0.0168, 0.6133], ["H", "1a", 0.0746, 0.4909, 0.2121], ["H", "1a", 0.1084, 0.0955, 0.2055], ["H", "1a", 0.1142, 0.3026, 0.5709], ["H", "1a", 0.2015, 0.8878, 0.3287], ["H", "1a", 0.2456, 0.5105, 0.9722], ["H", "1a", 0.2583, 0.6424, 0.2656], ["H", "1a", 0.1754, 0.491, 0.6652], ["H", "1a", 0.1871, 0.348, 0.9065], ["H", "1a", 0.2423, 1.0268, 0.796], ["H", "1a", 0.4135, 0.577, 0.0325], ["H", "1a", 0.415, 0.8754, 0.6593], ["H", "1a", 0.4532, 0.0816, 0.0602], ["H", "1a", 0.4938, 0.8055, 0.0369], ["H", "1a", 0.522, 0.0985, 0.8778], ["H", "1a", 0.5779, 0.7097, 0.7896], ["H", "1a", 0.6458, 0.291, 1.0214], ["H", "1a", 0.7293, 0.3272, 0.2712], ["H", "1a", 0.6584, 0.0252, 0.6729], ["H", "1a", 0.7946, 0.5088, 0.374], ["H", "1a", 0.7937, 0.4397, 0.8934], ["H", "1a", 0.7109, 0.3098, 0.8384], ["H", "1a", 0.8292, 0.8715, 0.5952], ["H", "1a", 0.8545, 0.0833, 0.5109], ["H", "1a", 0.8404, -0.0209, 0.0068], ["H", "1a", 0.9064, 0.6735, 0.1039], ["H", "1a", 0.9185, 0.9717, 0.3091], ["H", "1a", 0.9699, 0.7159, 0.3076], ["O", "1a", 0.3938, 0.6389, 0.6985], ["O", "1a", 0.7064, 0.6709, 0.5363], ["O", "1a", 0.8903, 0.7176, 0.8548], ["O", "1a", 0.9938, 0.9492, 0.6928], ["Br", "1a", 0.3747, 0.1547, 0.3491]], "relaxed_in": "r²SCAN+rVV10", "starting_structure": "a measured one from the Crystallography Open Database"}, "ground_state": {"method": "r²SCAN+rVV10", "program": "our DFT code", "energy_above_hull_meV_per_atom": 181, "magnetic_order": "none"}, "notes_on_the_results": {"notes": ["The remaining notes are on the crystal's structure and ground state.", "Its volume ends 7% smaller than in the measured structure from which it began. The calculation leaves out thermal and zero-point expansion."]}, "run_times": {"this_property": ["Our DFT code, r²SCAN+rVV10 single point with density of states (55 atoms, 48 k-points, 378-point k-mesh for the density of states): 2.5 min on 16 vCPUs (AMD EPYC)."]}}